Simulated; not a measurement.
{"title": "Electromigration: the electrons' wind on Ni as it jumps into a vacancy of NiSi", "method": "Plane-wave PAW DFT, at 570 eV with a Fermi–Dirac smearing of 0.1 eV and no spin–orbit coupling, in a cell of 128 sites at the cold lattice. r²SCAN relaxed this named jump's ends, from shaken starts, and its path, by a nudged elastic band of five images that also tried three routes to the side, and searched its start and top for lower electronic states. Other routes through the crystal weren't searched here. On a spline through that band, and with no further relaxation, 13 images gave self-consistent Hamiltonians on 4×4×4 k-points, which the program projected on s, p and d orbitals on 2×2×2. The highest energy is that of a parabola through the top three. The wind is from our own script, and not from that program. It sets each Hamiltonian into the infinite crystal, solves for the scattered waves at the Fermi level (broadened by 0.06 eV) to all orders, fills them as a current would with one relaxation time for all, and sums their work on the atom and its yielding neighbours. Between images it interpolates the Hamiltonians by a cubic, and takes more points of that wherever the force peaks. PBEsol, RPBE and LAK take the same path, scaled to each one's own volume of the crystal, and start from the same spin state. This is a jump in the bulk, whereas atoms in a thin line mostly move along its boundaries and faces. LAK's energies aren't given.", "our tests": "From cells of 64 sites to ones of 108 or 125, r²SCAN's K changed by 1 to 11% for the own atoms of Al, Cu and Mo, by 9 µΩ·cm (over half of a value near zero) for Rh's, and by 40% for Ni in NiAl. From about 100 sites to twice as many, it changed by 7% for that jump and by 4% for one of Al in CuAl2. Twice as many images changed it by 2% or less for Mn in Cu and Nb in Al3Nb, by 3 and 12 µΩ·cm (17% and nearly all, of values near zero) for Ir in IrAl and Rh in RhSi, and by 6 to 48% for Co in Cu, Rh, Ir, W and Co2Si, whose electronic state seems to switch on the way. A band of 11 images changed it by at most 5% in five crooked jumps, and twice the broadening raised Mo's by 11%. On unrelaxed jumps in PBEsol, a rough second route through the program's own linear response gave the force at the top within about 15% in Cu and Al and 35% in Mo. The single relaxation time is untested, and matters most where electrons and holes nearly cancel.", "lab check": "This method missed its lab check. Against 14 firmly measured effective charges times resistivities, nearly all in noble or simple metals, the main method had the wrong sign in 1 (sodium, whose cold cell distorted), and erred by a factor of 1.7 on average, with a wrong sign counted as tenfold. Against 14 less certain ones it had the wrong sign in 4, and the factor was 3.3. In transition metals its sign was wrong in 3 of 4. Most measurements include the direct force, and laboratories differ severalfold. We found none for Ru, Mo, Rh, Ir, W or a compound.", "host": {"formula": "NiSi", "structure": "MnP type", "space group": "Pnma (62)", "a, b and c in r²SCAN, Å": [5.112, 3.343, 5.573]}, "jump": {"sites": "from the Ni site to another", "length, Å": 2.64, "in units of a, b and c": [-0.5, 0.0, 0.12], "its path, in r²SCAN": "With its copies this jump leads only along chains. By itself it then carries matter only that way, so K along the jump needn't be that of the drift."}, "result": {"about": "K is the current's work over the whole jump, divided by the jump's length, the charge e and the current density. It's negative where the atom is pushed along the electrons' flow, towards the anode, and K over the metal's resistivity is the wind's part of this jump's effective charge Z*. The field's direct force isn't in it. An element's measured Z* combines all the jumps that carry it through the crystal, and a solute's also has the flow of vacancies around it.", "the wind's coefficient K, in µΩ·cm, for a current along the jump": {"r²SCAN": -191, "PBEsol": -204, "RPBE": -214, "LAK": -188}, "K with the Fermi level 0.05 eV lower and higher, in r²SCAN": [-190, -194], "direction": "As calculated, with the current along the jump, the wind pushes it along the electrons' flow in each method, and their range is 13% of their mean. K's real sign may be the opposite, since this method often had the wrong sign against the few, uncertain measurements in transition metals.", "K for other currents, over the jump's length in their direction, in r²SCAN": {"along a": -157}, "the size of its mean force at 10 MA/cm², in r²SCAN, eV/µm": 0.19, "the highest energy over the start, with no current, eV": {"r²SCAN": 2.55, "PBEsol": 2.51, "RPBE": 2.25}, "rates": {"about": "The common logarithm of (kT/h) exp(−E/kT), per second, for this jump once the vacancy is there, with the highest energy as E. The prefactor is assumed, so it may be a power of ten or two off. In our tests, larger cells changed such barriers by up to 7%, or by up to about 2.5 powers of ten at 105 °C.", "105 °C": {"r²SCAN": -21.1, "PBEsol": -20.6, "RPBE": -17.1}, "400 °C": {"r²SCAN": -5.9, "PBEsol": -5.6, "RPBE": -3.7}}}, "along the path, in r²SCAN": {"the atom's progress along the jump at each image, Å": [-0.02, 0.05, 0.18, 0.4, 0.68, 0.99, 1.3, 1.58, 1.85, 2.13, 2.38, 2.55, 2.66], "energy at each image, eV": [0.0, 0.11, 0.43, 0.99, 1.67, 2.24, 2.54, 2.41, 1.88, 1.12, 0.46, 0.12, 0.0], "K in each stretch between images, µΩ·cm (none where the atom advances under 0.08 Å, though the work there counts in the whole)": [null, 151, 170, -44, -381, -517, -534, -460, -166, 106, 87, -28], "its nearest atoms in r²SCAN, Å": {"at the start": ["1 Si at 2.23", "2 Si at 2.28", "1 Si at 2.33", "2 Si at 2.39", "1 Ni at 2.62"], "at the top": ["1 Si at 2.14", "2 Si at 2.22", "2 Si at 2.50"]}, "the whole defect's resistivity, µΩ·cm per at.%": {"by our script, with Ziman's formula, along the jump": {"at the start": 12.4, "at the middle image": 22.3}, "at the start, as a mean over directions": {"by that formula": 12.1, "by the program's own solver, in r²SCAN": 10.9}}}, "series": ["The electrons' wind on the host atoms in conductors for wiring"], "structures, in r²SCAN": {"crystal": {"primitive vectors, Å": [[0.0, -3.3428, 0.0], [-5.1118, 0.0, 0.0], [0.0, 0.0, -5.5733]], "atoms, Å": ["Ni -5.0729 -2.5071 -1.7332", "Ni -2.5949 -0.8357 -4.5198", "Ni -0.039 -0.8357 -3.8401", "Ni -2.517 -2.5071 -1.0535", "Si -4.1978 -2.5071 -5.1098", "Si -3.47 -0.8357 -2.3232", "Si -0.914 -0.8357 -0.4635", "Si -1.6419 -2.5071 -3.2501"], "supercell, in primitive vectors": [[-2, 2, 0], [-2, -2, 0], [2, 0, 2]]}, "the jump's two sites, Å": [[-5.0729, -2.5071, -1.7332], [-7.6288, -2.5071, -1.0535]], "the atom and its nearest at the start, from its first site": ["Ni 0.029 0 0.014", "Si -1.703 0 -1.39", "Si -0.988 1.641 1.233", "Si -0.988 -1.642 1.234", "Si 0.864 0 2.191", "Si 1.619 -1.679 -0.591", "Si 1.619 1.679 -0.591", "Ni 2.557 -0.001 0.68", "Ni -0.076 1.657 -2.094", "Ni -0.076 -1.659 -2.094", "Ni -0.006 -3.344 -0.011", "Ni -0.006 3.345 -0.011", "Si 0.882 0 -3.376", "Si 3.444 0 -1.519", "Ni -0.088 1.669 3.456", "Ni -0.088 -1.672 3.457", "Si -3.502 1.558 -0.543", "Si -3.503 -1.559 -0.544"], "the atom and its nearest at the top, from its first site": ["Ni -1.386 0.003 0.1", "Si -1.541 -0.002 -2.039", "Si -1.001 1.82 1.308", "Si -1.003 -1.817 1.307", "Si -3.299 -1.475 -0.539", "Si -3.303 1.477 -0.539", "Si 0.656 0.001 1.907", "Ni -0.07 1.773 -2.128", "Ni -0.068 -1.776 -2.129", "Si -4.137 0 2.153", "Ni -2.67 1.729 2.837", "Si 1.58 1.704 -0.561", "Ni -2.67 -1.728 2.838", "Si 1.581 -1.703 -0.561", "Ni -2.584 3.352 0.672", "Ni -2.584 -3.351 0.673", "Ni -2.635 1.769 -2.837", "Ni -2.634 -1.772 -2.837", "Ni 0.004 3.395 -0.006", "Ni -5.054 -0.001 0.013", "Ni 0.005 -3.393 -0.005"]}, "run_times": ["r²SCAN relaxation of the perfect crystal (8 atoms): 19 s on 8 vCPUs (AMD EPYC).", "r²SCAN relaxations and nudged elastic band in the DFT code (127 atoms): 3,523 s on 16 vCPUs (AMD EPYC).", "r²SCAN single points along a jump, with their models in local orbitals, in the DFT code (127 atoms): 8,163 s on 32 vCPUs (Intel Xeon).", "PBEsol stresses of the perfect crystal, for its volume, in the DFT code (8 atoms): 35 s on 8 vCPUs (AMD EPYC).", "PBEsol single points along a jump, with their models in local orbitals, in the DFT code (127 atoms): 4,554 s on 32 vCPUs (Intel Xeon).", "RPBE stresses of the perfect crystal, for its volume, in the DFT code (8 atoms): 35 s on 8 vCPUs (AMD EPYC).", "RPBE single points along a jump, with their models in local orbitals, in the DFT code (127 atoms): 3,753 s on 32 vCPUs (Intel Xeon).", "LAK stresses of the perfect crystal, for its volume, in the DFT code (8 atoms): 39 s on 8 vCPUs (AMD EPYC).", "LAK single points along a jump, with their models in local orbitals, in the DFT code (127 atoms): 9,830 s on 32 vCPUs (Intel Xeon).", "r²SCAN residual resistivity in the DFT code (127 atoms): 223 s on 16 vCPUs (AMD EPYC)."]}